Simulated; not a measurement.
{"series": "Decomposition of M(cod)Cp in the gas", "what_changes": "the metal M", "about": "These values are gathered from the members' own records, and the series may have further members that aren't given here. A pair of members is compared in the methods that have both. The methods disagree on it if two put it in opposite orders, each by more than any stated margin, and it's otherwise too close to tell if one is within that margin. Signs are counted likewise. A percentage is null where the mean size is within the margin. Agreement between methods doesn't show that they're right.", "quantities": [{"quantity": "log10 of the forward rate per second of the first step of decomposition, or of a ceiling on it, at 300 °C", "methods_and_checks": ["Single points in Gaussian bases in the DFT code, on PBE0-D3(BJ) structures, for the single steps that a search with the learned potential OrbMol-v2 found likeliest. Saddles have transition-state theory's rates, and bonds that break without one a ceiling, from rejoining at every collision. The rates are for 10 Pa of the vapour in 100 Pa of N2, and are forward ones alone, so less is lost where the products rejoin. Surfaces, chains and routes of several steps aren't counted, and can be far faster. Against 5 measured rates of silanes' and aluminium alkyls' eliminations at high pressure, the rates were off by a mean factor of 18.1 in ωB97M-V, 19.8 in PBE0-D3(BJ) and 86.0 in r²SCAN-D4. As free-energy barriers, in ωB97M-V, 8 differences between them of over 0.2 eV (0.68 on average) were 29% off, and 100% had the right sign. So ωB97M-V missed our pass mark (tenfold, with differences under 50% off and 85% right in sign). No transition metal's rate was checked, nor the slowing at low pressure."], "members": [{"member": "Rh(cod)Cp", "note": "In ωB97M-V at 300 °C the fastest is Rh(cod)Cp → RhCp + cod, which has only a ceiling. It's for single molecules, with no oligomer counted. Its own record has doubts.", "ωB97M-V": -9.9, "PBE0-D3(BJ)": -11.9, "r²SCAN-D4": -14.0, "ωB97M(2)": -15.9, "CCSD(T)": -15.0}, {"member": "Ir(cod)Cp", "note": "In ωB97M-V at 300 °C the fastest is Ir(cod)Cp → Ir(cyclo[CH2CH2CHCHCH2CHCHCH])Cp + H, which has only a ceiling. It's for single molecules, with no oligomer counted. Its own record has doubts.", "ωB97M-V": -17.6, "PBE0-D3(BJ)": -16.1, "r²SCAN-D4": -15.3, "ωB97M(2)": -17.7}], "agreement": {"margin": 0.5, "all methods": {"on_each_member's_sign": {"agree": 2, "disagree": 0}, "on_each_pair's_order": {"agree": 1, "disagree": 0}}, "PBE0-D3(BJ) against ωB97M-V": {"on_each_member's_sign": {"agree": 2, "disagree": 0}, "on_each_pair's_order": {"agree": 1, "disagree": 0}, "mean_difference": -0.25, "mean_absolute_difference_as_percent_of_the_mean_size": 12.7, "mean_absolute_difference_in_changes_between_members_as_percent_of_their_mean_size": 45.5}, "r²SCAN-D4 against ωB97M-V": {"on_each_member's_sign": {"agree": 2, "disagree": 0}, "on_each_pair's_order": {"agree": 1, "disagree": 0}, "mean_difference": -0.9, "mean_absolute_difference_as_percent_of_the_mean_size": 23.3, "mean_absolute_difference_in_changes_between_members_as_percent_of_their_mean_size": 83.1}, "ωB97M(2) against ωB97M-V": {"on_each_member's_sign": {"agree": 2, "disagree": 0}, "on_each_pair's_order": {"agree": 1, "disagree": 0}, "mean_difference": -3.05, "mean_absolute_difference_as_percent_of_the_mean_size": 22.2, "mean_absolute_difference_in_changes_between_members_as_percent_of_their_mean_size": 76.6}}}]}